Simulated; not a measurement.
{"formula": "ZrNbP", "space_group": "Pnma", "property": "phonon spectrum", "method": {"name": "harmonic phonons by finite displacements in r²SCAN", "program": "The DFT code for the forces and phonopy 4.13 for the interpolation, with our own scripts for the force constants and sums", "known_error": "In our tests on crystals that r²SCAN makes metals without moments, the entropy at 298 K was typically 2% from the measured one and at worst 13% too low (13 crystals), the highest optical frequency at Γ, without any longitudinal shift, typically 4% and at worst 14% (14), and the zone's boundary wasn't tested."}, "notes": ["The force constants are from frozen waves at 9 distinct wavevectors, on a superlattice that is at least 14 Å across.", "The electrons are smeared by 0.15 eV, which weakens any anomaly that comes from the Fermi surface.", "The sums over the modes are given whether or not the crystal survives to each temperature, and leave out anharmonicity, thermal expansion and the electrons' part.", "The k-points can move a metal's low modes far: in our tests a denser mesh raised one by half in one metal, and made a large imaginary one real in another.", "An instability that the Fermi surface causes between the calculated wavevectors could be missed, as could a weak one to a uniform strain.", "The Debye temperature is that of a Debye spectrum with the same mean frequency, and can lie far from the usual one, which rests on the sound waves.", "The dispersion's lines are in the reciprocal axes of the conventional cell, and run from Γ up to the wave that doubles the primitive cell. A point with * is interpolated, which is least sure for the lowest branches, and can make a real mode imaginary.", "Wavevectors q are in the reciprocal axes of the conventional cell."], "values": {"has_imaginary_modes": false, "highest_frequency_cm-1": 386, "optical_frequencies_at_gamma_cm-1": [117, 135, 136, 144, 155, 160, 169, 176, 178, 181, 186, 193, 199, 203, 205, 205, 213, 215, 219, 228, 246, 287, 295, 300, 301, 331, 336, 339, 342, 352, 369, 381, 386], "frequencies_at_zone_boundary_cm-1": {"q = (0, 0, 1/2)": [69, 69, 82, 82, 125, 125, 147, 147, 165, 165, 178, 178, 180, 180, 190, 190, 204, 204, 211, 211, 215, 215, 237, 237, 291, 291, 300, 300, 331, 331, 340, 340, 364, 364, 378, 378], "q = (1/2, 0, 0)": [85, 85, 104, 104, 140, 140, 147, 147, 157, 157, 168, 168, 171, 171, 181, 181, 201, 201, 226, 226, 228, 228, 246, 246, 287, 287, 303, 303, 336, 336, 340, 340, 356, 356, 383, 383], "q = (1/2, 0, 1/2)": [111, 111, 123, 123, 126, 126, 135, 135, 152, 152, 162, 162, 181, 181, 184, 184, 207, 207, 215, 215, 229, 229, 235, 235, 290, 290, 302, 302, 336, 336, 339, 339, 365, 365, 373, 373], "q = (0, 1/2, 1/2)": [152, 152, 154, 154, 161, 161, 163, 163, 168, 168, 185, 185, 186, 186, 199, 199, 204, 204, 215, 215, 220, 220, 239, 239, 282, 282, 294, 294, 358, 358, 365, 365, 371, 371, 372, 372], "q = (0, 1/2, 0)": [152, 152, 157, 157, 161, 161, 170, 170, 173, 173, 181, 181, 182, 182, 199, 199, 206, 206, 209, 209, 221, 221, 242, 242, 283, 283, 295, 295, 359, 359, 364, 364, 368, 368, 376, 376], "q = (1/2, 1/2, 1/2)": [153, 153, 153, 153, 164, 164, 164, 164, 176, 176, 176, 176, 187, 187, 187, 187, 213, 213, 213, 213, 232, 232, 232, 232, 289, 289, 289, 289, 366, 366, 366, 366, 371, 371, 371, 371], "q = (1/2, 1/2, 0)": [157, 157, 157, 157, 165, 165, 165, 165, 173, 173, 173, 173, 188, 188, 188, 188, 212, 212, 212, 212, 234, 234, 234, 234, 288, 288, 288, 288, 363, 363, 363, 363, 372, 372, 372, 372]}, "dispersion_cm-1": {"(ζ, 0, 0)": {"ζ = 0": [0, 0, 0, 117, 135, 136, 144, 155, 160, 169, 176, 178, 181, 186, 193, 199, 203, 205, 205, 213, 215, 219, 228, 246, 287, 295, 300, 301, 331, 336, 339, 342, 352, 369, 381, 386], "ζ = 1/4*": [44, 54, 80, 116, 130, 138, 144, 156, 157, 159, 168, 177, 181, 181, 188, 189, 196, 203, 218, 220, 223, 223, 236, 247, 286, 291, 302, 302, 333, 337, 339, 342, 352, 364, 381, 386], "ζ = 1/2": [85, 85, 104, 104, 140, 140, 147, 147, 157, 157, 168, 168, 171, 171, 181, 181, 201, 201, 226, 226, 228, 228, 246, 246, 287, 287, 303, 303, 336, 336, 340, 340, 356, 356, 383, 383]}, "(0, ζ, 0)": {"ζ = 0": [0, 0, 0, 117, 135, 136, 144, 155, 160, 169, 176, 178, 181, 186, 193, 199, 203, 205, 205, 213, 215, 219, 228, 246, 287, 295, 300, 301, 331, 336, 339, 342, 352, 369, 381, 386], "ζ = 1/4*": [93, 101, 133, 136, 138, 151, 156, 166, 171, 173, 174, 176, 182, 184, 185, 187, 188, 205, 214, 216, 222, 227, 234, 246, 284, 294, 295, 298, 346, 351, 353, 354, 361, 366, 371, 378], "ζ = 1/2": [152, 152, 157, 157, 161, 161, 170, 170, 173, 173, 181, 181, 182, 182, 199, 199, 206, 206, 209, 209, 221, 221, 242, 242, 283, 283, 295, 295, 359, 359, 364, 364, 368, 368, 376, 376]}, "(0, 0, ζ)": {"ζ = 0": [0, 0, 0, 117, 135, 136, 144, 155, 160, 169, 176, 178, 181, 186, 193, 199, 203, 205, 205, 213, 215, 219, 228, 246, 287, 295, 300, 301, 331, 336, 339, 342, 352, 369, 381, 386], "ζ = 1/4*": [36, 42, 68, 100, 119, 138, 143, 162, 163, 172, 173, 177, 179, 184, 185, 200, 201, 206, 209, 211, 213, 218, 231, 244, 287, 297, 297, 301, 330, 334, 339, 342, 355, 372, 375, 385], "ζ = 1/2": [69, 69, 82, 82, 125, 125, 147, 147, 165, 165, 178, 178, 180, 180, 190, 190, 204, 204, 211, 211, 215, 215, 237, 237, 291, 291, 300, 300, 331, 331, 340, 340, 364, 364, 378, 378]}}, "density_of_states": {"bin_width_cm-1": 20, "percent_of_modes": [0, 0, 0, 1, 1, 3, 5, 9, 14, 13, 10, 8, 2, 0, 10, 1, 2, 7, 12, 1]}, "mean_frequency_cm-1": 231, "mean_frequency_by_element_cm-1": {"Zr": 173, "Nb": 208, "P": 312}, "debye_temperature_of_the_mean_frequency_K": 444, "widest_gap_cm-1": 35, "branch_groups": [{"branches": 24, "range_cm-1": [0, 247], "kinetic_energy_percent": {"Zr": 48, "Nb": 45}}, {"branches": 4, "range_cm-1": [282, 303], "kinetic_energy_percent": {"P": 81, "Nb": 10}}, {"branches": 8, "range_cm-1": [330, 386], "kinetic_energy_percent": {"P": 86, "Nb": 11}}], "zero_point_energy_meV_per_atom": 43.0, "vibrational_free_energy_meV_per_atom": {"50 K": 43, "100 K": 41, "200 K": 29, "298 K": 8, "600 K": -100, "1000 K": -301}, "vibrational_entropy_J_per_K_mol_atoms": {"50 K": 1.0, "100 K": 5.9, "200 K": 16.9, "298 K": 25.3, "600 K": 41.8, "1000 K": 54.3}, "isochoric_heat_capacity_J_per_K_mol_atoms": {"50 K": 3.2, "100 K": 11.5, "200 K": 19.7, "298 K": 22.3, "600 K": 24.2, "1000 K": 24.7}, "isochoric_specific_heat_at_298_K_J_per_g_K": 0.311, "mean_on_site_force_constant_N_per_m": {"Zr": 172, "Nb": 258, "P": 187}, "rms_displacement_along_one_axis_at_298_K_Å": {"Zr": 0.059, "Nb": 0.053, "P": 0.063}, "rms_displacement_along_one_axis_at_0_K_Å": {"Zr": 0.034, "Nb": 0.031, "P": 0.044}, "rms_displacement_by_axis_at_298_K_Å": {"Zr": {"a": 0.06, "b": 0.057, "c": 0.061}, "Nb": {"a": 0.053, "b": 0.056, "c": 0.05}, "P": {"a": 0.065, "b": 0.06, "c": 0.065}}}, "structure": {"cell": {"a": 6.893, "b": 3.577, "c": 8.32}, "sites": [["Zr", "4c", 0.0357, 0.25, 0.1687], ["Nb", "4c", 0.1383, 0.25, 0.5597], ["P", "4c", 0.2605, 0.25, 0.858]], "relaxed_in": "r²SCAN", "starting_structure": "a measured one from the Crystallography Open Database"}, "ground_state": {"method": "r²SCAN", "program": "dft", "energy_above_hull_meV_per_atom": 0, "magnetic_order": "none"}, "notes_on_the_results": {"notes": ["The zone's boundary is listed only where a wave doubles the cell. The softest mode there has 47% of its kinetic energy on Zr, 38% on Nb and 14% on P, and moves the atoms mostly along a."]}, "run_times": {"this_property": ["r²SCAN single point, 69 runs: from 12 s (12 atoms, 512 k-points) to 3.0 min (48 atoms, 128 k-points) on 16 vCPUs (AMD EPYC), summing to 91 min.", "phonopy, phonon spectrum and thermal properties from given force constants (12 atoms): 2 s on 4 vCPUs (AMD EPYC).", "phonopy, phonon density of states from given force constants (12 atoms): 3 s on 4 vCPUs (AMD EPYC).", "phonopy, phonon dispersion from given force constants (12 atoms): 2 s on 4 vCPUs (AMD EPYC).", "Together these used 24 vCPU-hours."]}}